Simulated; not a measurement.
{"formula": "Na2Mn3Cl8", "space_group": "R-3m", "property": "band gap and magnetic moments under pressure", "method": {"name": "r²SCAN+U (U = 1.7 eV on Mn), from cells of slightly less and more volume with the shape and atoms relaxed, at 0 K", "program": "dft", "known_error": "In our tests of r²SCAN on nine mostly stiff crystals without moments, the gap's dE/d ln V was on average 1.0 eV from the measured one and its dE/dP 7 meV per GPa, though a soft crystal's error per GPa can be many times that, and those tests say nothing of a magnet's slopes."}, "notes": ["The remaining notes are on the crystal's structure and ground state.", "In our tests on five chlorides and bromides, the gap in r²SCAN with a U was up to 1.5 eV too narrow.", "r²SCAN+U can choose the wrong magnetic order, or give one to a crystal that really has none."], "caution": "The crystal's structure or ground state is in some doubt; see the notes after the results.", "structure": {"cell": {"a": 7.46, "c": 19.616}, "sites": [["Na", "6c", 0, 0, 0.3418], ["Mn", "9d", 0.5, 0, 0.5], ["Cl", "6c", 0, 0, 0.0952], ["Cl", "18h", 0.1585, 0.8415, 0.2399]], "relaxed_in": "r²SCAN+U (U = 1.7 eV on Mn)", "starting_structure": "a measured one from the Crystallography Open Database"}, "values": {"gap_slope_with_pressure_meV_per_GPa": -70.0, "gap_slope_with_log_volume_eV": 1.88, "least_direct_gap_slope_with_log_volume_eV": 1.88, "log_moment_slope_with_log_volume": 0.01, "hydrostatic_bulk_modulus_GPa": 26.9}, "ground_state": {"method": "r²SCAN+U", "program": "dft", "energy_above_hull_meV_per_atom": 1, "band_gap_eV": 4.19, "magnetic_order": "antiferromagnetic", "kind_of_order_is_decided_in_this_method": false}, "notes_on_the_results": {"notes": ["With 2% less and more volume (steps of 0.02 in ln V), and the shape and atoms relaxed, in the same magnetic order, the pressure changes by +0.57 and −0.51 GPa, which is a bulk modulus of 26.9 GPa. Each 1% of volume changes a by 0.31% and c by 0.38%.", "The r²SCAN+U gap changes by −39 meV when squeezed and by +36 meV when stretched, so dE/d ln V is 1.88 eV and dE/dP is −70.0 meV per GPa.", "The gap stays direct, so the least direct gap has nearly the same slope.", "The integral of the spin density's size, which is 1.15 μB per atom, changes by −0.01% when squeezed and by +0.01% when stretched, so d ln m/d ln V is 0.01.", "The remaining notes are on the crystal's structure and ground state.", "The magnetic order is undecided, since the lowest states are too close to rank with confidence.", "The gap depends on the order: in r²SCAN+U and on the same k-points, another state, with a net moment of 15.0 μB per formula unit, has a gap that is 0.06 eV narrower."]}, "run_times": {"this_property": ["r²SCAN+U relaxation in a fixed cell, 5 runs (26 atoms, 64 k-points, spin-polarised): from 15 s (1 step) to 23 s (3 steps) on 16 vCPUs (AMD EPYC), summing to 93 s.", "r²SCAN+U single point with band energies, 3 runs (26 atoms, 64 k-points, bands at 8 k-points, spin-polarised): 14 s each on 16 vCPUs (AMD EPYC), summing to 42 s.", "Together these used 36 vCPU-minutes."]}}